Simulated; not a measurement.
{"formula": "BaSrMgAg", "space_group": "Amm2", "property": "plasma frequency and Fermi velocity", "method": {"name": "r²SCAN", "program": "The DFT code and BoltzTraP2 26.3.1", "known_error": "In our tests on 28 metals, its plasma frequencies missed the measured ones by 13% in the median and were mostly too high, most of all in the magnets Fe and FeSn, at 1.7 and 2.6 times the measured."}, "notes": ["BoltzTraP2 interpolated the bands from 591 irreducible k-points. The sums over the Fermi surface are at 300 K, without spin–orbit coupling. The plasma frequency is Drude's, unscreened. All electrons are taken to have one mean free path λ, which isn't calculated. Correlations that make electrons heavier are left out.", "These are the figures of the magnetic order that is given, and can change much with that order."], "caution": "The crystal's structure or ground state is in some doubt; see the notes after the results.", "structure": {"cell": {"a": 4.868, "b": 4.825, "c": 13.087}, "sites": [["Ba", "2a", 0, 0, 0], ["Sr", "2b", 0.5, 0, 0.2844], ["Mg", "2a", 0, 0, 0.7077], ["Ag", "2b", 0.5, 0, 0.5938]], "relaxed_in": "r²SCAN", "starting_structure": "a calculated one from the Alexandria database"}, "values": {"plasma_frequency_eV": 3.11, "rms_fermi_velocity_1e5_m_per_s": 4.59, "resistivity_times_mean_free_path_1e-16_ohm_m2": 25.1, "lowest_plasma_frequency_eV": 2.58, "highest_plasma_frequency_eV": 3.53, "resistivity_times_mean_free_path_along_best_axis_1e-16_ohm_m2": 21.0, "resistivity_times_mean_free_path_along_worst_axis_1e-16_ohm_m2": 33.4, "spin_polarisation_of_current_percent": -16}, "ground_state": {"method": "r²SCAN", "program": "dft", "energy_above_hull_meV_per_atom": 51, "magnetic_order": "ferromagnetic", "kind_of_order_is_decided_in_this_method": false}, "notes_on_the_results": {"notes": ["The plasma frequency is 3.53 eV along a, 3.13 along b and 2.58 along c, with a root mean square of 3.11.", "The resistivity times λ is 21.0 × 10⁻¹⁶ Ω m² along a, 23.8 along b and 33.4 along c, with a harmonic mean of 25.1.", "The mean plasma frequency is 2.01 eV for the majority spin and 2.37 eV for the minority spin, which add in squares. In these sums the two spins have 0.29 and 0.39 states per eV and atom, with root-mean-square velocities of 4.55 and 4.61 × 10⁵ m/s. With one relaxation time, the current's spin polarisation is 16%, in favour of the minority spin.", "The remaining notes are on the crystal's structure and ground state.", "The magnetic order is undecided, since no order with opposed spins was tried. DFT often gives a metal weak moments that the real one lacks, so this one's may not be real."]}, "run_times": {"this_property": ["r²SCAN single point with band energies, 5 runs (4 atoms, 1,408 k-points, spin-polarised): from 1.8 min (bands at 92 k-points) to 2.4 min (bands at 320 k-points) on 16 vCPUs (AMD EPYC), summing to 10 min.", "BoltzTraP2, band interpolation and Boltzmann transport, 3 runs (4 atoms, 9 bands): from 4 s (92 irreducible k-points) to 7 s (591 irreducible k-points) on 4 vCPUs (AMD EPYC), summing to 17 s.", "Together these used 2.8 vCPU-hours."]}}